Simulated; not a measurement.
{"formula": "La4CoInTe", "space_group": "Cmcm", "property": "orbital make-up of the electronic states", "method": {"name": "r²SCAN, with Löwdin's projections of the states", "program": "our DFT code", "known_error": "In our tests on 61 crystals, our DFT code and VASP agreed within 0.05 eV on a centre and 1 point on a share nine times in ten, but another choice of orbitals often changes a share by 10 to 60% of itself, and typically moves a centre by 0.1 eV, or by 0.3 for an early metal's d and 0.7 for a metal's p."}, "notes": ["Our DFT code projects the states on free atoms' orbitals, made orthogonal by Löwdin's method, and our own script averages over energy, so counts and shares are approximate.", "A shell's centre is the mean energy of the middle 80% of its filled states, over all its element's atoms, and its marks are the means around their 10% and 90% points. Its count includes its share of the bonds, so a formally empty shell has one too.", "Energies are from the Fermi level, and states are counted down to −12 eV, or −17 for La 5d, In 5s, In 5p, Te 5s and Te 5p. A shell may have gaps between its marks, so its centre is a mean and needn't be a level. Weight in a distant band can pull a mark far out, and the centre too.", "Densities of states are of both spins, and are converged to about 5%, except beside narrow peaks and in dips. Those at the Fermi level are averaged over about 0.1 eV, so beside a steep edge they take in its tail.", "The rest of the states lies in shells that aren't named, such as most elements' outer s, or in no orbital, as between the atoms. Most metals' empty p shells aren't projected on, so their neighbours' counts and shares take in part of that weight.", "The d shell of La is wide enough to take in part of the neighbours' states, so its weight in the filled states and at the Fermi level can be too high.", "The f shell of La is empty in the free atom, so its count is mixed in from other states, and its weight in the filled states and at the Fermi level depends much on the projection.", "These states are calculated without spin–orbit coupling, which would split In 5p and Te 5p."], "values": {"filled_shells": {"La 5d": {"electrons_per_atom": 2.2, "centre_eV": -1.92, "lower_mark_eV": -4.7, "upper_mark_eV": -0.3}, "La 4f": {"electrons_per_atom": 0.2, "centre_eV": -1.42, "lower_mark_eV": -3.1, "upper_mark_eV": -0.2}, "Co 3d": {"electrons_per_atom": 7.9, "centre_eV": -2.2, "lower_mark_eV": -2.9, "upper_mark_eV": -1.3}, "In 5s": {"electrons_per_atom": 1.3, "centre_eV": -5.11, "lower_mark_eV": -5.5, "upper_mark_eV": -4.0}, "In 5p": {"electrons_per_atom": 2.4, "centre_eV": -0.93, "lower_mark_eV": -2.1, "upper_mark_eV": -0.3}, "Te 5s": {"electrons_per_atom": 1.7, "centre_eV": -12.05, "lower_mark_eV": -12.2, "upper_mark_eV": -12.0}, "Te 5p": {"electrons_per_atom": 4.5, "centre_eV": -3.83, "lower_mark_eV": -4.3, "upper_mark_eV": -3.0}}, "states_at_the_fermi_level_per_eV_per_atom": 0.69, "mean_states_per_eV_per_atom_in_ranges_from_the_fermi_level": {"−1.5 to 0 eV": 0.84, "−0.3 to 0 eV": 0.65, "0 to 0.3 eV": 0.7, "0 to 1.5 eV": 1.55}, "shares_at_the_fermi_level_percent": {"La 5d": 61, "In 5p": 13, "La 4f": 9, "Co 3d": 6, "Te 5p": 1, "the rest": 10}, "states_at_the_fermi_level_per_eV_per_atom_of_its_element": {"La 5d": 0.74, "La 4f": 0.1, "Co 3d": 0.29, "In 5s": 0.018, "In 5p": 0.65, "Te 5s": 0.006, "Te 5p": 0.034}}, "structure": {"cell": {"a": 7.079, "b": 17.682, "c": 7.088}, "sites": [["La", "4c", 0, 0.0738, 0.25], ["La", "4c", 0, 0.4193, 0.25], ["La", "8d", 0.25, 0.25, 0], ["Co", "4c", 0, 0.252, 0.25], ["In", "4c", 0, 0.89, 0.25], ["Te", "4c", 0, 0.6096, 0.25]], "relaxed_in": "r²SCAN", "starting_structure": "a calculated one from the Alexandria database"}, "ground_state": {"method": "r²SCAN", "program": "our DFT code", "energy_above_hull_meV_per_atom": 60, "magnetic_order": "none"}, "notes_on_the_results": {"notes": ["Within 1.5 eV of the Fermi level the density of states, per eV and atom and averaged over about 0.1 eV, is highest (6.74) at the upper end of that range. Within 1.5 eV of the Fermi level it is lowest (0.45) at the lower end of that range."]}, "run_times": {"this_property": ["Our DFT code, r²SCAN single point with density of states (14 atoms, 180 k-points, 10×10×10 k-mesh for the density of states): 62 s on 16 vCPUs (AMD EPYC)."]}}